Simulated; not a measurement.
{"subject": "Segregation of S in place of Ni to the coincidence interface of NiAl(110) with bcc Ta(110)", "series": ["Guests in place of Ni at the coincidence interface of NiAl(110) with bcc Ta(110), in which the guest changes", "S in place of Ni at the interfaces of NiAl (CsCl type), in which the other material or the faces that meet changes"], "method": "Plane-wave PAW r²SCAN, at a cutoff of 480 eV, with no spin–orbit coupling, zero-point energy or entropy. The periodic cell has 132 sites and one guest for every 0.70 nm² of the interface, 8.6 Å from its images. Its size is fixed, and its second interface, whose atoms are held, is 16.5 Å away across the NiAl. The learned potential PET-MAD proposed forms at the interface from 29 starts. r²SCAN relaxed 3 of those forms, mostly the likeliest to be lowest. The perfect crystal, in a cell of 128 sites, was searched likewise. Throughout, the perfect crystal included, the guest replaces one Ni atom. It may prefer another sort of site, which isn't compared here. The interface has more symmetry than the whole cell, so some of the forms that were relaxed may be near copies. Only the lowest of any that match is listed. A guest beside a vacancy wasn't tried, and a large one may lie lower there. Nor was it tried on the sites of the Ta or inside that, where it may lie lower. Relaxations ran to 0.015 eV/Å, looser than the program's default, on 6 k-points with a Gaussian smearing of 0.25 eV. Each energy is a single point on 34 k-points, at a smearing of 0.15 eV, with a search for lower electronic states, extrapolated to no smearing. In those the program solves a few k-points and interpolates to the rest, which isn't its default, and the search's trials take a coarser mesh. The other cells' meshes are about as dense. The other methods are such single points on r²SCAN's lowest structures, scaled to their own volume of NiAl: PBEsol (360 eV, lengths × 0.9993) and RPBE (360 eV, lengths × 1.0186). Neighbours are an element's atoms up to 1.25 times as far as its nearest. A segregation energy is a form's energy less that of the guest's lowest form in the perfect crystal, so a negative one means that the interface binds it. Whether the guest would dissolve or precipitate isn't tested.", "known_errors": "In our tests on 6 cases at interfaces, twice the area moved the lowest segregation energy by 0.04 eV on average (8% of the mean size, and at most 0.11 eV), and the change in the work of separation by 0.07 eV on average (8% of the mean size, and at most 0.18 eV). Harder searches on other potentials found a form over 0.05 eV lower, in the bulk or at the interface, in none of 20 random cases, and on the faces in 4 of 20. None of those tests had a compound wire or SiO2. ", "lab_check": "Too few measurements could be compared to pass or fail our segregation energies at interfaces. Against the only one, a loosely measured enthalpy at Al's interface with Al₂O₃, r²SCAN bound the guest too weakly, by 57% of the measured size.", "clean_interface": {"method": "r²SCAN", "surface_cells_of_wire_and_partner": [2, 3], "angle_between_their_shortest_lattice_vectors_deg": 0.0, "wire_strain_percent": 0, "partner_principal_strains_percent": [0.1, 0.1], "wire_thickness_A": 16.5, "partner_thickness_A": 9.3, "wire_atoms_in_a_full_layer": 12, "wire_atoms_added_at_the_interface": 12, "wires_outer_layers": [{"atoms": 12, "spacing_from_the_partners_first_layer_A": 2.31}], "pairs_across_the_interface": {"Al-Ta": {"shortest_A": 2.77, "within_3.49_A": {"pairs_per_nm2": 25.9, "mean_A": 2.9}}, "Ni-Ta": {"shortest_A": 2.67, "within_3.53_A": {"pairs_per_nm2": 25.9, "mean_A": 2.96}}}, "work_of_separation_J_m2": 3.84, "parted_face": "The faces keep the interface's own arrangement or number of atoms, so they aren't both perfect.", "work_of_adhesion_against_a_perfect_face_J_m2": 3.85, "work_of_parting_one_layer_within_the_wire_J_m2": 3.53, "found_by": "learned potentials' searches over translations and the number of the wire's formula units, with the lowest forms relaxed in r²SCAN. The orientation and termination were chosen, and the interface was kept sharp."}, "in_the_perfect_crystal": [{"form": "in place of Ni", "r²SCAN": {"site_without_the_guest": {"neighbours": "8 Al at a mean 2.48 Å and 6 Ni at a mean 2.86 Å", "Voronoi_volume_A3": 11.7}, "guest_to_neighbours_A": {"Al": [2.55, 2.55, 2.55, 2.55, 2.55, 2.55, 2.55, 2.55], "Ni": [2.95, 2.95, 2.95, 2.95, 2.95, 2.95]}, "guest_Voronoi_volume_A3": 12.8, "largest_move_of_the_host_A": 0.09, "guest_Bader_charge_e": -1.79}}], "at_the_interface": [{"form": "in place of Ni, 0.2 Å from the plane (the roomiest site)", "r²SCAN": {"site_without_the_guest": {"neighbours": "6 Al at a mean 2.51 Å, 2 Ta at a mean 2.70 Å and 4 Ni at a mean 2.87 Å", "Voronoi_volume_A3": 13.4}, "guest_off_that_site_A": 1.46, "guest_to_neighbours_A": {"Ni": [2.16], "Ta": [2.37, 2.49, 2.5, 2.77], "Al": [2.4, 2.41]}, "guest_Voronoi_volume_A3": 13.9, "largest_move_of_the_host_A": 0.24, "guest_Bader_charge_e": -1.73, "segregation_energy_eV": -2.48}}, {"form": "in place of Ni, 0.5 Å from the plane", "r²SCAN": {"site_without_the_guest": {"neighbours": "6 Al at a mean 2.47 Å, 2 Ta at a mean 2.67 Å and 4 Ni at a mean 2.88 Å", "Voronoi_volume_A3": 12.7}, "guest_off_that_site_A": 0.84, "guest_to_neighbours_A": {"Ta": [2.35, 2.4, 2.66], "Al": [2.41, 2.41, 2.67, 2.98], "Ni": [2.91, 3.21, 3.31, 3.62]}, "guest_Voronoi_volume_A3": 13.9, "largest_move_of_the_host_A": 0.34, "guest_Bader_charge_e": -1.64, "segregation_energy_eV": -1.36}}, {"form": "in place of Ni, 3.2 Å from the plane (the tightest site)", "r²SCAN": {"site_without_the_guest": {"neighbours": "8 Al at a mean 2.48 Å and 6 Ni at a mean 2.87 Å", "Voronoi_volume_A3": 11.7}, "guest_off_that_site_A": 0.39, "guest_to_neighbours_A": {"Al": [2.39, 2.4, 2.41, 2.43, 2.69, 2.75, 2.78, 2.8], "Ni": [2.46, 2.91, 3.01, 3.01, 3.06]}, "guest_Voronoi_volume_A3": 12.7, "largest_move_of_the_host_A": 0.17, "guest_Bader_charge_e": -1.78, "segregation_energy_eV": 0.11}}], "lowest_form": {"segregation_energy_eV": {"r²SCAN": -2.48, "PBEsol": -2.3, "RPBE": -2.11}, "agreement": "The methods agree on the sign. In r²SCAN, PBEsol and RPBE the interface binds the guest. They span 0.37 eV, or 15% of the largest."}, "cohesion": {"method": "The cell is parted between its two materials by 13 Å of vacuum, with a dipole correction, and relaxed. The change in the work of separation is the guest's energy on the faces less that in its lowest form at the interface (Rice and Wang's measure), so a positive one strengthens it and a negative one embrittles it. This is ideal brittle parting, with no plasticity, and it matters only as far as the guest gathers there. r²SCAN relaxed 2 of the potential's forms on the faces. The two materials stay joined at the cell's second interface.", "lab_check": "This sort missed its lab check, of the sign of a guest's effect on adhesion. With the guest in the lowest form that counted on either face, r²SCAN (in some cases r²SCAN+rVV10) had the right sign in 12 of 13 cases where it lowers a measured adhesion, and in 6 of 11 where it raises one (3 of 11 before we found values on oxides' faces unsound, and stopped counting them). With the guest kept on the wire's face those were 9 of 13 and 9 of 11. Most of the measurements are loose, and a bare face can be far more reactive than a real one.", "doubts": ["Some of these results are doubtful; see the notes after them."], "with_the_guest_on_the_face_of_the_wire": {"form": "1.3 Å beyond the outermost plane of the face of NiAl, with one Ni site left empty 2.0 Å away", "r²SCAN": {"site_without_the_guest": {"neighbours": "6 Al at a mean 2.46 Å and 4 Ni at a mean 2.83 Å"}, "guest_off_that_site_A": 1.96, "guest_to_neighbours_A": {"Ni": [2.23], "Al": [2.37, 2.37]}, "largest_move_of_the_host_A": 0.16, "guest_Bader_charge_e": -1.3, "change_in_work_function_eV": 0.15, "segregation_energy_eV": -3.53}, "change_in_work_of_separation_eV_per_guest": {"r²SCAN": -1.05, "PBEsol": -0.72, "RPBE": -0.97}, "at_this_coverage": {"r²SCAN": {"J_m2": -0.24, "percent_of_the_clean_work": -6.3}}, "agreement": "The methods agree on the sign. In r²SCAN, PBEsol and RPBE it lowers the work of this parting, which isn't the easiest. They span 0.33 eV, or 31% of the largest."}, "with_the_guest_on_the_face_of_the_other_material": {"form": "1.7 Å beyond the outermost plane of the face of Ta, with one Ni site left empty on the other face", "r²SCAN": {"site_without_the_guest": {"neighbours": "6 Al at a mean 2.46 Å and 4 Ni at a mean 2.83 Å"}, "guest_to_neighbours_A": {"Ta": [2.41, 2.41, 2.82, 2.83]}, "largest_move_of_the_host_A": 0.12, "guest_Bader_charge_e": -1.1, "change_in_work_function_eV": 0.04, "segregation_energy_eV": -5.23}, "change_in_work_of_separation_eV_per_guest": {"r²SCAN": -2.75, "PBEsol": -2.3, "RPBE": -2.54}, "at_this_coverage": {"r²SCAN": {"J_m2": -0.63, "percent_of_the_clean_work": -16.5}}, "agreement": "The methods agree on the sign. In r²SCAN, PBEsol and RPBE it lowers the work of separation of the interface. They span 0.45 eV, or 16% of the largest."}, "notes_on_the_results": {"doubts": ["The clean NiAl parts more easily within itself, so this isn't where the joint would break, and its own atoms may also gain by staying on the other face."]}}, "structure": {"about": "The lowest form at the interface, relaxed in r²SCAN, in Å, from the guest outwards. The interface is normal to z.", "cell": [[8.591, 0.0, 0.0], [2.864, 8.099, 0.0], [1.908, 0.719, 25.813]], "atoms": "S 0.00 0.00 0.00; Ni -1.91 -0.02 -1.01; Ta 0.95 1.54 1.53; Al -0.34 2.14 -1.02; Al -0.24 -2.16 -1.03; Ta 1.47 -1.42 1.41; Ta -1.46 -1.41 1.45; Ta -1.93 1.43 1.37; Al -0.28 -0.01 -3.00; Al 2.54 2.00 -0.98; Al 2.64 -2.05 -0.99; Ta -0.24 0.03 3.79; Ni 1.12 2.02 -3.02; Ni 1.15 -2.06 -3.04; Al -3.09 -2.12 -0.98; Al 2.54 -0.02 -2.95; Al -3.22 2.07 -0.99; Ni -1.72 1.97 -2.99; Ni -1.68 -2.00 -2.99; Ni 4.03 -0.01 -0.93; Ni 1.18 3.98 -0.93; Ni 1.16 -4.05 -0.92; Ta 3.83 1.44 1.38; Al -3.19 -0.02 -3.04; Ta 2.63 0.03 3.70; Ta 0.66 -2.68 3.74; Ta -4.32 -1.36 1.36; Ta -1.19 2.75 3.74; Ta -3.10 0.03 3.70; Ta 1.69 2.77 3.79; Ta 2.60 4.08 1.34; Al -0.29 -4.08 -3.00; Ta -2.22 -2.68 3.77; Ni 1.15 -0.02 -5.01; Ta -3.15 -4.00 1.34; Ni -1.72 -0.01 -5.03; Ni 3.97 1.97 -3.00; Al -0.30 2.01 -5.03; Al -0.29 -2.04 -5.03; Al 2.58 -4.08 -2.99; Ta 3.51 -2.67 3.73; Ni -4.60 -2.02 -3.01; Al -3.16 -4.04 -3.00; Al 2.57 2.01 -5.03; Al 2.58 -2.04 -5.03; Ni -4.60 -4.06 -0.92; Ta 0.73 1.39 6.04; Al -3.16 2.01 -5.02; Al -3.15 -2.04 -5.02; Ta -1.24 -1.31 6.08; Ta 1.63 -1.32 6.06; Ta 4.55 2.74 3.74; Ta -2.13 1.40 6.02; Ni 1.15 -4.06 -5.01; Ni -1.73 -4.07 -5.01; Ni -4.61 -0.02 -5.02; Ta 5.47 4.05 1.34; Al -0.29 -0.02 -7.04; Ta 3.60 1.39 6.02; Ta -0.30 4.06 6.03; Ni 1.14 2.01 -7.05; Ta -4.09 -1.32 6.06; Ni 1.15 -2.03 -7.05; Al 2.57 -0.01 -7.04; Ni -1.72 2.01 -7.04; Ni -1.72 -2.04 -7.04; Al -3.16 -0.01 -7.04; Ta 2.57 4.07 6.03; Ni -4.59 -4.07 -5.01; Al -0.29 -4.06 -7.04; Ni 4.01 2.02 -7.03; Ta 0.05 0.09 8.35; Ni -4.58 -2.03 -7.05; Al -3.15 -4.06 -7.04; Ta 0.35 -2.74 8.36; Ta -2.82 0.09 8.35; Ta 2.91 0.09 8.35; Ta -1.23 2.72 8.42; Ta 1.63 2.72 8.42; Ta 5.43 4.06 6.02; Ni 1.14 -0.02 -9.06; Ta -2.51 -2.74 8.36; Ni -1.72 -0.02 -9.06; Al -0.29 2.01 -9.06; Al -0.29 -2.04 -9.06; Ta 3.21 -2.74 8.36; Al 2.58 2.01 -9.06; Al 2.58 -2.04 -9.07; Al -3.15 2.01 -9.06; Al -3.15 -2.04 -9.07; Ta 4.50 2.72 8.42; Ni 1.15 -4.06 -9.06; Ni -1.72 -4.06 -9.06; Al -6.01 -4.06 -7.04; Ni -4.58 -0.02 -9.06; Ni 0.20 -1.32 10.65; Al -1.27 0.74 10.71; Al 1.59 0.74 10.71; Ni -4.58 -4.06 -9.06; Ni 0.20 2.74 10.68; Ni -2.66 -1.32 10.65; Al -0.28 -0.01 -11.08; Ni 3.07 -1.32 10.65; Al -1.19 -3.37 10.71; Ni 1.15 2.01 -11.08; Ni 1.15 -2.04 -11.09; Al 1.67 -3.37 10.71; Al 2.58 -0.01 -11.08; Ni -1.71 2.01 -11.08; Ni -1.71 -2.04 -11.09; Ni 3.06 2.74 10.68; Al -3.15 -0.01 -11.08; Al 4.46 0.74 10.71; Al -0.28 -4.06 -11.08; Al -4.06 -3.37 10.71; Ni 4.01 2.01 -11.08; Ni -4.58 -2.04 -11.09; Al -3.14 -4.06 -11.08; Ni 5.93 2.74 10.68; Ni 0.19 0.69 12.71; Al -1.23 -1.32 12.69; Al 1.63 -1.32 12.70; Ni -2.68 0.69 12.71; Al -1.23 2.73 12.72; Ni 3.05 0.69 12.71; Al 1.63 2.73 12.72; Ni 0.21 -3.32 12.72; Al -6.01 -4.06 -11.08; Ni -2.66 -3.32 12.72; Ni 3.07 -3.32 12.72; Al 4.49 -1.32 12.70; Al 4.49 2.73 12.72"}, "run_times": ["relaxations with the learned potential PET-MAD, which propose the guest's sites, 3 runs (128 to 132 atoms): 65 to 162 s each on 16 vCPUs (AMD EPYC).", "r²SCAN relaxation, 13 runs (128 to 132 atoms): 86 to 1,178 s each on 8 vCPUs (AMD EPYC, Intel Xeon).", "r²SCAN single point, with a search for lower electronic states, in the DFT code, 5 runs (128 to 132 atoms): 30 to 77 s each on one H200.", "PBEsol stresses of the perfect crystal, for its lattice, in the DFT code (2 atoms): 5 s on 16 vCPUs (AMD EPYC).", "PBEsol single point, with a search for lower electronic states, in the DFT code (128 atoms): 20 s on one H100.", "PBEsol single point, with a search for lower electronic states, in the DFT code (128 atoms): 56 s on 16 vCPUs (AMD EPYC).", "RPBE stresses of the perfect crystal, for its lattice, in the DFT code (2 atoms): 7 s on 16 vCPUs (AMD EPYC).", "RPBE single point, with a search for lower electronic states, in the DFT code, 6 runs (128 to 132 atoms): 20 to 36 s each on one H200.", "RPBE single point, with a search for lower electronic states, in the DFT code (128 atoms): 88 s on 16 vCPUs (AMD EPYC).", "r²SCAN single point, with a search for lower electronic states, in the DFT code, 4 runs (132 atoms): 617 to 2,038 s each on 16 vCPUs (AMD EPYC, Intel Xeon).", "PBEsol single point, with a search for lower electronic states, in the DFT code, 5 runs (132 atoms): 21 to 26 s each on one H200."]}